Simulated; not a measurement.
{"formula": "Er3Ni6Ga2", "space_group": "Im-3m", "property": "orbital make-up of the electronic states", "method": {"name": "r²SCAN, with Löwdin's projections of the states", "program": "our DFT code", "known_error": "In our tests on 61 crystals, our DFT code and VASP agreed within 0.05 eV on a centre and 1 point on a share nine times in ten, but another choice of orbitals often changes a share by 10 to 60% of itself, and typically moves a centre by 0.1 eV, or by 0.3 for an early metal's d and 0.7 for a metal's p."}, "notes": ["Our DFT code projects the states on free atoms' orbitals, made orthogonal by Löwdin's method, and our own script averages over energy, so counts and shares are approximate.", "A shell's centre is the mean energy of the middle 80% of its filled states, over all its element's atoms, and its marks are the means around their 10% and 90% points. Its count includes its share of the bonds, so a formally empty shell has one too.", "Energies are from the Fermi level, and states are counted down to −12 eV, or −17 for Er 5d, Ga 4s and Ga 4p. A shell may have gaps between its marks, so its centre is a mean and needn't be a level. Weight in a distant band can pull a mark far out, and the centre too.", "Densities of states are of both spins, and are converged to about 5%, except beside narrow peaks and in dips. Those at the Fermi level are averaged over about 0.1 eV, so beside a steep edge they take in its tail.", "The rest of the states lies in shells that aren't named, such as most elements' outer s, or in no orbital, as between the atoms. Most metals' empty p shells aren't projected on, so their neighbours' counts and shares take in part of that weight.", "The d shell of Er is wide enough to take in part of the neighbours' states, so its weight in the filled states and at the Fermi level can be too high.", "The remaining notes are on the crystal's structure and ground state.", "Er is calculated as trivalent, with its 4f electrons held in the core, so their moment and levels are left out. Its PAW file is pslibrary's, regenerated with an added f projector that was set by agreement with VASP."], "values": {"filled_shells": {"Er 5d": {"electrons_per_atom": 2.3, "centre_eV": -2.53, "lower_mark_eV": -5.9, "upper_mark_eV": -0.5}, "Ni 3d": {"electrons_per_atom": 8.9, "centre_eV": -2.03, "lower_mark_eV": -3.4, "upper_mark_eV": -1.0}, "Ga 4s": {"electrons_per_atom": 1.2, "centre_eV": -7.4, "lower_mark_eV": -8.8, "upper_mark_eV": -3.0}, "Ga 4p": {"electrons_per_atom": 2.5, "centre_eV": -3.39, "lower_mark_eV": -5.5, "upper_mark_eV": -0.8}}, "states_at_the_fermi_level_per_eV_per_atom": 0.58, "mean_states_per_eV_per_atom_in_ranges_from_the_fermi_level": {"−1.5 to 0 eV": 1.29, "−0.3 to 0 eV": 0.58, "0 to 0.3 eV": 0.52, "0 to 1.5 eV": 0.55}, "shares_at_the_fermi_level_percent": {"Ni 3d": 38, "Er 5d": 30, "Ga 4p": 18, "Ga 4s": 1, "the rest": 13}, "states_at_the_fermi_level_per_eV_per_atom_of_its_element": {"Er 5d": 0.63, "Ni 3d": 0.41, "Ga 4s": 0.036, "Ga 4p": 0.57}}, "structure": {"cell": {"a": 8.77}, "sites": [["Er", "12e", 0.293, 0, 0], ["Ni", "24h", 0, 0.3364, 0.3364], ["Ga", "8c", 0.25, 0.25, 0.25]], "relaxed_in": "r²SCAN", "starting_structure": "a calculated one from the Materials Project"}, "ground_state": {"method": "r²SCAN", "program": "our DFT code", "energy_above_hull_meV_per_atom": 0, "magnetic_order_without_4f_moments": "none"}, "notes_on_the_results": {"notes": ["Within 1.5 eV of the Fermi level the density of states, per eV and atom and averaged over about 0.1 eV, is highest (3.02) at −1.20 eV. It stays above half of that from −2.83 to −0.93 eV, which reaches beyond those 1.5 eV. Within 1.5 eV of the Fermi level it is lowest (0.17) at +1.15 eV."]}, "run_times": {"this_property": ["Our DFT code, r²SCAN single point with density of states (22 atoms, 6×6×6 k-mesh, 11×11×11 k-mesh for the density of states): 46 s on 16 vCPUs (AMD EPYC)."]}}